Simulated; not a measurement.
{"subject": "Diffusion of Ni along the Σ9 (114)[1-10] symmetric tilt boundary of Mo (bcc)", "series": ["Solutes and the host's own atoms diffusing along the Σ9 (114)[1-10] symmetric tilt boundary of Mo (bcc), in which the moving element changes", "Diffusion of Ni along grain boundaries of Mo (bcc), in which the boundary changes", "Diffusion of Ni along the Σ9 (114)[1-10] symmetric tilt boundary of metals, in which the host changes"], "method": "Plane-wave PAW r²SCAN, at a cutoff of 480 eV, with no spin–orbit coupling, zero-point energy, tunnelling or entropy. The periodic cell has 144 sites and one defect, 8.9 Å from its images. Its size is fixed, as are the atoms at its second boundary, 13.6 Å away. The perfect crystal's cell has 128 sites, and meshes that are about as dense. A learned potential proposed the defect's forms and the hops between them, some of several atoms at once, within about 4.5 Å of the boundary. An optimiser of ours then relaxed on r²SCAN's forces the forms that might be lowest, and the forms and saddles of the lowest routes, aiming at 0.03 eV/Å, on 5 k-points and with a Gaussian smearing of 0.25 eV. It passed by those of the host's hops that the potential, corrected by the case's DFT results, put about 0.3 eV or more under their route's top. For some lesser hop it found only a path that stays under the route's top, and no saddle. Hops in which atoms pass from site to site in a ring round the cell were left out. Each relaxed hop was traced from end to end, in steps that move no atom by more than about 1 Å, so a short one may have no points but its ends and its top. No frequencies were calculated. Each energy is a single point on 24 k-points, with a search for lower electronic states, extrapolated from a smearing of 0.15 eV. There the program solves a few k-points and interpolates to the rest, and the search's trials take a coarser mesh. The other methods are such single points on r²SCAN's deciding structures, on 24 k-points, scaled to their own volume of Mo: PBEsol (360 eV, lengths × 0.9932) and RPBE (360 eV, lengths × 1.008). Lengths, charges and moments are r²SCAN's. A route is a chain of hops that carries Ni on without end, at least partly along the named direction, and its migration barrier is its highest point over that defect's lowest form. A guest and its vacancy or extra atom travel together, within about half the cell's width, so routes on which they part are left out. Each activation energy counts from the lowest state in its own cell, so where the boundary binds the mover it can have a higher one than the crystal and still carry more. An activation energy adds the cost of forming that defect from the lowest state of Ni in the same cell, with the host's atoms taken from or given to the perfect crystal.", "known_errors": "In random cases without a gap, a second search, twice as hard and on another potential, changed the easiest direction's value by 0.03 eV on average (2% of the mean value), and by over 0.1 eV in 4 of 32, and the other direction's by 0.02 eV on average (1% of the mean value), and by over 0.1 eV in 3 of 32. In tests, mostly of metals' grain boundaries, a new search in a cell of about twice the area changed the easiest direction's value by 0.15 eV on average (8% of the mean value), and by over 0.1 eV in 7 of 12, and the other direction's by 0.13 eV on average (6% of the mean value), and by over 0.1 eV in 3 of 11. One ordered boundary or interface at 0 K isn't a real one, which is more disordered and has many routes.", "lab_check": "This sort missed its lab check, of activation energies in metals. Differences between guests in one metal were off by 0.41 eV, or 148% of their measured size. Differences between metals' self-diffusion were off by 0.50 eV, or 54% of their measured size. Most guests' measurements are of the triple product, which includes segregation, and were compared with the route's top over the guest in the perfect crystal. The median of three of our higher-energy boundaries stood for a polycrystal. Each was taken in its easiest direction, though a real polycrystal needs the harder ones too.", "clean_boundary": {"method": "r²SCAN", "crystal": "bcc", "sigma": 9, "disorientation_deg": 38.94, "energy_J_m2": 2.092, "excess_volume_A": 0.28, "work_of_separation_J_m2": 4.62, "roomiest_hole_radius_A": 2.16, "roomiest_hole_radius_in_the_bulk_A": 1.76, "repeat_in_coincidence_cells": 1, "found_by": "A search of 4,079 trials on interatomic potentials, ranked by the learned PET-MAD, varied the grains' slide, the boundary's number of atoms and its repeat, at the crystal's composition. r²SCAN relaxed the lowest candidates, and this is the lowest of those that ended soundly, or the simplest that ties with it."}, "doubts": ["Some of these results are doubtful; see the notes after them."], "in_the_perfect_crystal": [{"defect": "Ni on a site", "searched": {"PET-MAD": {"starts": 5, "forms": 1}, "r²SCAN": {"forms": 1}}, "forms": [{"form": "A", "Ni": {"neighbours_A": {"Mo": [2.73, 2.73, 2.73, 2.74, 2.74, 2.74, 2.74, 2.74, 3.09, 3.09, 3.1, 3.1, 3.1, 3.1]}, "next_atom_beyond_those_A": 4.44, "Voronoi_volume_A3": 15.5, "from_the_nearest_Mo_site_A": 0.01, "Bader_charge_e": -0.45, "moment_muB": -0.0}, "over_the_lowest_form_eV": {"r²SCAN": 0.0}}], "lowest_form_over_the_lowest_state_of_Ni_here_eV": {"r²SCAN": 0.0, "PBEsol": 0.0, "RPBE": 0.0}}, {"defect": "Ni in place of Mo, with one Mo vacancy", "searched": {"PET-MAD": {"starts": 25, "forms": 6, "paths": 13}, "r²SCAN": {"forms": 5, "paths": 2}}, "forms": [{"form": "A", "Ni": {"neighbours_A": {"Mo": [2.71, 2.71, 2.72, 2.72, 2.73, 2.73, 2.73, 3.08, 3.08, 3.08, 3.1, 3.1, 3.1]}, "next_atom_beyond_those_A": 4.43, "Voronoi_volume_A3": 16.8, "from_the_nearest_Mo_site_A": 0.01, "Bader_charge_e": -0.47, "moment_muB": -0.0}, "emptiest_Mo_site_before_it_was_emptied": {"neighbours_A": {"Mo": [2.73, 2.73, 2.73, 2.73, 2.73, 2.73, 2.73, 2.73, 3.15, 3.15, 3.15, 3.15, 3.15, 3.15]}, "next_atom_beyond_those_A": 4.46, "Voronoi_volume_A3": 15.6}, "nearest_atom_to_that_site_now_A": 2.66, "Ni_to_that_A": 2.73, "over_the_lowest_form_eV": {"r²SCAN": 0.0}}, {"form": "B", "Ni": {"neighbours_A": {"Mo": [2.7, 2.71, 2.71, 2.71, 2.74, 2.74, 2.74, 2.74, 3.08, 3.09, 3.09, 3.09, 3.12]}, "next_atom_beyond_those_A": 4.41, "Voronoi_volume_A3": 15.7, "from_the_nearest_Mo_site_A": 0.01, "Bader_charge_e": -0.54, "moment_muB": -0.0}, "emptiest_Mo_site_before_it_was_emptied": {"neighbours_A": {"Mo": [2.73, 2.73, 2.73, 2.73, 2.73, 2.73, 2.73, 2.73, 3.15, 3.15, 3.15, 3.15, 3.15, 3.15]}, "next_atom_beyond_those_A": 4.46, "Voronoi_volume_A3": 15.6}, "nearest_atom_to_that_site_now_A": 2.7, "Ni_to_that_A": 3.14, "over_the_lowest_form_eV": {"r²SCAN": 0.31}}], "lowest_form_over_the_lowest_state_of_Ni_here_eV": {"r²SCAN": 2.83, "PBEsol": 2.77, "RPBE": 2.55}, "main_hops": [{"hop": 1, "between_forms": ["A", "A"], "atoms_that_move_A": [["Ni", 2.74]], "Ni_at_the_top": {"neighbours_A": {"Mo": [2.62, 2.62, 2.62, 2.62, 2.62, 2.62]}, "next_atom_beyond_those_A": 3.37, "Voronoi_volume_A3": 18.7, "Bader_charge_e": -0.35, "moment_muB": 0.17}, "top_over_its_two_ends_eV": {"r²SCAN": [0.74, 0.74]}, "top_over_the_lowest_form_eV": {"r²SCAN": 0.74}}, {"hop": 2, "between_forms": ["A", "B"], "atoms_that_move_A": [["Mo", 2.63]], "Mo_at_the_top": {"neighbours_A": {"Mo": [2.58, 2.59, 2.73, 2.73, 2.75], "Ni": [2.61]}, "next_atom_beyond_those_A": 3.11, "Voronoi_volume_A3": 19.0, "Bader_charge_e": 0.18, "moment_muB": 0.0}, "top_over_its_two_ends_eV": {"r²SCAN": [1.22, 0.91]}, "top_over_the_lowest_form_eV": {"r²SCAN": 1.22}}], "lowest_route_in_any_direction": {"hops_in_a_repeat": 5, "repeat_A": 2.74, "highest_hop": 2, "migration_barrier_eV": {"r²SCAN": 1.22, "PBEsol": 1.09, "RPBE": 1.08}}}, {"defect": "Ni as an interstitial, or on a site beside an interstitial Mo atom", "searched": {"PET-MAD": {"starts": 62, "forms": 6, "paths": 277}, "r²SCAN": {"forms": 1, "paths": 1, "further_tops_looked_at": 6}}, "forms": [{"form": "A", "Ni": {"neighbours_A": {"Mo": [2.18, 2.18, 2.18, 2.18]}, "next_atom_beyond_those_A": 2.81, "Voronoi_volume_A3": 12.2, "from_the_nearest_Mo_site_A": 1.75, "Bader_charge_e": -0.78, "moment_muB": 0.0}, "over_the_lowest_form_eV": {"r²SCAN": 0.0}}], "lowest_form_over_the_lowest_state_of_Ni_here_eV": {"r²SCAN": 4.49, "PBEsol": 4.59, "RPBE": 4.41}, "main_hops": [{"hop": 1, "between_forms": ["A", "A"], "atoms_that_move_A": [["Ni", 2.21]], "Ni_at_the_top": {"neighbours_A": {"Mo": [2.11, 2.17, 2.19, 2.45, 2.48]}, "next_atom_beyond_those_A": 3.02, "Voronoi_volume_A3": 12.6, "Bader_charge_e": -0.74, "moment_muB": 0.0}, "top_over_its_two_ends_eV": {"r²SCAN": [0.07, 0.07]}, "top_over_the_lowest_form_eV": {"r²SCAN": 0.07}}], "lowest_route_in_any_direction": {"hops_in_a_repeat": 2, "repeat_A": 3.15, "highest_hop": 1, "migration_barrier_eV": {"r²SCAN": 0.07, "PBEsol": 0.06, "RPBE": 0.05}}}], "at_the_boundary": [{"defect": "Ni on a site", "searched": {"PET-MAD": {"starts": 28, "forms": 13}, "r²SCAN": {"forms": 1}}, "forms": [{"form": "A", "Ni": {"height_A": 0.11, "neighbours_A": {"Mo": [2.47, 2.48, 2.63, 2.63, 2.63, 2.64, 2.65, 2.86, 2.88, 2.9, 2.9]}, "next_atom_beyond_those_A": 4.19, "Voronoi_volume_A3": 13.9, "from_the_nearest_Mo_site_A": 0.03, "Bader_charge_e": -0.76, "moment_muB": 0.0}, "over_the_lowest_form_eV": {"r²SCAN": 0.0}}], "lowest_form_over_the_lowest_state_of_Ni_here_eV": {"r²SCAN": 0.0, "PBEsol": 0.0, "RPBE": 0.0}}, {"defect": "Ni in place of Mo, with one Mo vacancy", "searched": {"PET-MAD": {"starts": 284, "forms": 280, "paths": 302}, "r²SCAN": {"forms": 14, "paths": 9, "further_tops_looked_at": 6}}, "forms": [{"form": "A", "Ni": {"height_A": 0.1, "neighbours_A": {"Mo": [2.45, 2.52, 2.6, 2.61, 2.64, 2.64, 2.66, 2.81, 2.85, 2.92, 2.93]}, "next_atom_beyond_those_A": 4.16, "Voronoi_volume_A3": 13.8, "from_the_nearest_Mo_site_A": 0.07, "Bader_charge_e": -0.75, "moment_muB": 0.0}, "emptiest_Mo_site_before_it_was_emptied": {"height_A": 0.08, "neighbours_A": {"Mo": [2.55, 2.6, 2.64, 2.67, 2.67, 2.67, 2.67, 2.96, 2.97, 3.07, 3.07]}, "next_atom_beyond_those_A": 4.21, "Voronoi_volume_A3": 15.1}, "nearest_atom_to_that_site_now_A": 2.15, "Ni_to_that_A": 5.17, "over_the_lowest_form_eV": {"r²SCAN": 0.0}}, {"form": "B", "Ni": {"height_A": 0.16, "neighbours_A": {"Mo": [2.43, 2.51, 2.53, 2.58, 2.65, 2.67, 2.77, 2.87, 3.0, 3.01, 3.05]}, "next_atom_beyond_those_A": 4.04, "Voronoi_volume_A3": 14.5, "from_the_nearest_Mo_site_A": 0.13, "Bader_charge_e": -0.72, "moment_muB": 0.0}, "emptiest_Mo_site_before_it_was_emptied": {"height_A": 1.47, "neighbours_A": {"Mo": [2.63, 2.64, 2.67, 2.67, 2.68, 2.68, 2.73, 2.85, 3.07, 3.17, 3.17, 3.29, 3.29]}, "next_atom_beyond_those_A": 4.32, "Voronoi_volume_A3": 15.7}, "nearest_atom_to_that_site_now_A": 1.45, "Ni_to_that_A": 2.57, "host_atoms_well_off_their_sites": 1, "over_the_lowest_form_eV": {"r²SCAN": 0.2}}, {"form": "C", "Ni": {"height_A": 1.55, "neighbours_A": {"Mo": [2.31, 2.46, 2.5, 2.54, 2.6, 2.73, 2.74, 2.77, 2.82]}, "next_atom_beyond_those_A": 3.2, "Voronoi_volume_A3": 13.9, "from_the_nearest_Mo_site_A": 0.65, "Bader_charge_e": -0.73, "moment_muB": 0.0}, "emptiest_Mo_site_before_it_was_emptied": {"height_A": 1.47, "neighbours_A": {"Mo": [2.63, 2.64, 2.67, 2.67, 2.68, 2.68, 2.73, 2.85, 3.07, 3.17, 3.17, 3.29, 3.29]}, "next_atom_beyond_those_A": 4.32, "Voronoi_volume_A3": 15.7}, "nearest_atom_to_that_site_now_A": 1.65, "Ni_to_that_A": 4.66, "host_atoms_well_off_their_sites": 2, "over_the_lowest_form_eV": {"r²SCAN": 0.23}}, {"form": "D", "Ni": {"height_A": 1.56, "neighbours_A": {"Mo": [2.46, 2.55, 2.56, 2.61, 2.66, 2.69, 2.81, 2.83, 2.92, 3.05]}, "next_atom_beyond_those_A": 3.39, "Voronoi_volume_A3": 15.2, "from_the_nearest_Mo_site_A": 0.17, "Bader_charge_e": -0.69, "moment_muB": 0.0}, "emptiest_Mo_site_before_it_was_emptied": {"height_A": 0.08, "neighbours_A": {"Mo": [2.55, 2.6, 2.64, 2.67, 2.67, 2.67, 2.67, 2.96, 2.97, 3.07, 3.07]}, "next_atom_beyond_those_A": 4.21, "Voronoi_volume_A3": 15.1}, "nearest_atom_to_that_site_now_A": 2.24, "Ni_to_that_A": 2.65, "over_the_lowest_form_eV": {"r²SCAN": 0.43}}, {"form": "E", "Ni": {"height_A": 2.31, "neighbours_A": {"Mo": [2.45, 2.51, 2.53, 2.56, 2.65, 2.77, 2.89, 2.94, 3.06, 3.07]}, "next_atom_beyond_those_A": 3.31, "Voronoi_volume_A3": 15.5, "from_the_nearest_Mo_site_A": 0.29, "Bader_charge_e": -0.67, "moment_muB": 0.0}, "emptiest_Mo_site_before_it_was_emptied": {"height_A": 1.47, "neighbours_A": {"Mo": [2.63, 2.64, 2.67, 2.67, 2.68, 2.68, 2.73, 2.85, 3.07, 3.17, 3.17, 3.29, 3.29]}, "next_atom_beyond_those_A": 4.32, "Voronoi_volume_A3": 15.7}, "nearest_atom_to_that_site_now_A": 1.5, "Ni_to_that_A": 3.25, "host_atoms_well_off_their_sites": 1, "over_the_lowest_form_eV": {"r²SCAN": 0.7}}, {"form": "F", "Ni": {"height_A": 2.3, "neighbours_A": {"Mo": [2.49, 2.57, 2.57, 2.58, 2.64, 2.76, 2.9, 2.97, 3.05, 3.14]}, "next_atom_beyond_those_A": 3.25, "Voronoi_volume_A3": 15.6, "from_the_nearest_Mo_site_A": 0.25, "Bader_charge_e": -0.57, "moment_muB": -0.0}, "emptiest_Mo_site_before_it_was_emptied": {"height_A": 0.08, "neighbours_A": {"Mo": [2.55, 2.6, 2.64, 2.67, 2.67, 2.67, 2.67, 2.96, 2.97, 3.07, 3.07]}, "next_atom_beyond_those_A": 4.21, "Voronoi_volume_A3": 15.1}, "nearest_atom_to_that_site_now_A": 2.18, "Ni_to_that_A": 4.51, "over_the_lowest_form_eV": {"r²SCAN": 1.13}}, {"form": "G", "Ni": {"height_A": 2.27, "neighbours_A": {"Mo": [2.57, 2.6, 2.61, 2.61, 2.68, 2.93, 3.06, 3.06, 3.1, 3.1]}, "next_atom_beyond_those_A": 3.39, "Voronoi_volume_A3": 18.4, "from_the_nearest_Mo_site_A": 0.21, "Bader_charge_e": -0.46, "moment_muB": -0.0}, "emptiest_Mo_site_before_it_was_emptied": {"height_A": 1.47, "neighbours_A": {"Mo": [2.63, 2.64, 2.67, 2.67, 2.68, 2.68, 2.73, 2.85, 3.07, 3.17, 3.17, 3.29, 3.29]}, "next_atom_beyond_those_A": 4.32, "Voronoi_volume_A3": 15.7}, "nearest_atom_to_that_site_now_A": 2.42, "Ni_to_that_A": 2.8, "over_the_lowest_form_eV": {"r²SCAN": 1.65}}], "lowest_form_over_the_lowest_state_of_Ni_here_eV": {"r²SCAN": 1.53, "PBEsol": 1.55, "RPBE": 1.46}, "main_hops": [{"hop": 1, "between_forms": ["D", "B"], "atoms_that_move_A": [["Ni", 2.54], ["Mo", 1.27]], "Ni_at_the_top": {"height_A": 0.85, "neighbours_A": {"Mo": [2.36, 2.43, 2.45, 2.6, 2.6, 2.85, 2.95]}, "next_atom_beyond_those_A": 3.04, "Voronoi_volume_A3": 15.5, "Bader_charge_e": -0.62, "moment_muB": 0.0}, "top_over_its_two_ends_eV": {"r²SCAN": [0.88, 1.1]}, "top_over_the_lowest_form_eV": {"r²SCAN": 1.3}}, {"hop": 2, "between_forms": ["E", "C"], "atoms_that_move_A": [["Ni", 2.88], ["Mo", 1.35]], "Ni_at_the_top": {"height_A": 1.94, "neighbours_A": {"Mo": [2.24, 2.34, 2.38, 2.63, 2.71, 2.72]}, "next_atom_beyond_those_A": 3.16, "Voronoi_volume_A3": 15.6, "Bader_charge_e": -0.57, "moment_muB": 0.0}, "top_over_its_two_ends_eV": {"r²SCAN": [1.16, 1.64]}, "top_over_the_lowest_form_eV": {"r²SCAN": 1.86}}, {"hop": 3, "between_forms": ["F", "one that isn't listed"], "atoms_that_move_A": [["Mo", 2.44], ["Mo", 1.31]], "Mo_at_the_top": {"height_A": 0.83, "neighbours_A": {"Mo": [2.41, 2.48, 2.59, 2.62]}, "next_atom_beyond_those_A": 2.9, "Voronoi_volume_A3": 17.8, "Bader_charge_e": -0.1, "moment_muB": 0.0}, "top_over_the_lowest_form_eV": {"r²SCAN": 2.24}}, {"hop": 4, "between_forms": ["G", "F"], "atoms_that_move_A": [["Mo", 2.44]], "Mo_at_the_top": {"height_A": 0.72, "neighbours_A": {"Mo": [2.41, 2.52, 2.55, 2.63]}, "next_atom_beyond_those_A": 2.9, "Voronoi_volume_A3": 18.0, "Bader_charge_e": -0.04, "moment_muB": -0.0}, "top_over_its_two_ends_eV": {"r²SCAN": [0.61, 1.14]}, "top_over_the_lowest_form_eV": {"r²SCAN": 2.27}}], "lowest_route_along_[1-10]": {"hops_in_a_repeat": 8, "repeat_A": {"[1-10]": 4.46, "[22-1]": 0.0}, "highest_hop": 1, "migration_barrier_eV": {"r²SCAN": 1.3, "PBEsol": 1.17, "RPBE": 1.1}}, "lowest_route_along_[22-1]": {"hops_in_a_repeat": 14, "repeat_A": {"[1-10]": 2.23, "[22-1]": 4.73}, "highest_hop": 4, "migration_barrier_eV": {"r²SCAN": 2.27, "PBEsol": 2.14, "RPBE": 1.95}}}, {"defect": "Ni as an interstitial, or on a site beside an interstitial Mo atom", "searched": {"PET-MAD": {"starts": 202, "forms": 92, "paths": 1003}, "r²SCAN": {"forms": 14, "paths": 8, "further_tops_looked_at": 6}}, "forms": [{"form": "A", "Ni": {"height_A": 0.1, "neighbours_A": {"Mo": [2.3, 2.43, 2.46, 2.47, 2.49, 2.53, 2.68]}, "next_atom_beyond_those_A": 3.16, "Voronoi_volume_A3": 14.1, "from_the_nearest_Mo_site_A": 1.49, "Bader_charge_e": -0.68, "moment_muB": -0.0}, "host_atoms_well_off_their_sites": 1, "over_the_lowest_form_eV": {"r²SCAN": 0.0}}, {"form": "B", "Ni": {"height_A": 0.1, "neighbours_A": {"Mo": [2.3, 2.44, 2.46, 2.47, 2.49, 2.53, 2.68]}, "next_atom_beyond_those_A": 3.17, "Voronoi_volume_A3": 14.1, "from_the_nearest_Mo_site_A": 1.49, "Bader_charge_e": -0.68, "moment_muB": -0.0}, "host_atoms_well_off_their_sites": 1, "over_the_lowest_form_eV": {"r²SCAN": 0.0}}, {"form": "C", "Ni": {"height_A": 0.1, "neighbours_A": {"Mo": [2.3, 2.44, 2.45, 2.47, 2.48, 2.52, 2.68]}, "next_atom_beyond_those_A": 3.19, "Voronoi_volume_A3": 14.1, "from_the_nearest_Mo_site_A": 1.48, "Bader_charge_e": -0.68, "moment_muB": -0.0}, "host_atoms_well_off_their_sites": 1, "over_the_lowest_form_eV": {"r²SCAN": 0.01}}, {"form": "D", "Ni": {"height_A": 0.09, "neighbours_A": {"Mo": [2.3, 2.44, 2.45, 2.47, 2.49, 2.53, 2.68]}, "next_atom_beyond_those_A": 3.18, "Voronoi_volume_A3": 14.1, "from_the_nearest_Mo_site_A": 1.48, "Bader_charge_e": -0.68, "moment_muB": -0.0}, "host_atoms_well_off_their_sites": 1, "over_the_lowest_form_eV": {"r²SCAN": 0.02}}, {"form": "E", "Ni": {"height_A": 1.18, "neighbours_A": {"Mo": [2.2, 2.34, 2.5, 2.51, 2.57, 2.64]}, "next_atom_beyond_those_A": 2.9, "Voronoi_volume_A3": 13.9, "from_the_nearest_Mo_site_A": 1.49, "Bader_charge_e": -0.69, "moment_muB": 0.0}, "over_the_lowest_form_eV": {"r²SCAN": 0.72}}, {"form": "F", "Ni": {"height_A": 0.12, "neighbours_A": {"Mo": [2.49, 2.53, 2.61, 2.67, 2.67, 2.72, 2.72, 2.84, 2.97, 2.99, 2.99, 3.11]}, "next_atom_beyond_those_A": 4.24, "Voronoi_volume_A3": 14.6, "from_the_nearest_Mo_site_A": 0.18, "Bader_charge_e": -0.67, "moment_muB": 0.0}, "Mo_atom_farthest_off_a_site": {"height_A": 0.56, "neighbours_A": {"Mo": [2.37, 2.52, 2.54, 2.64, 2.65, 2.96, 2.97, 2.98, 3.02, 3.02], "Ni": [2.84]}, "next_atom_beyond_those_A": 3.58, "Voronoi_volume_A3": 15.0, "from_the_nearest_Mo_site_A": 1.36}, "Ni_to_that_A": 2.84, "host_atoms_well_off_their_sites": 2, "over_the_lowest_form_eV": {"r²SCAN": 1.57}}], "lowest_form_over_the_lowest_state_of_Ni_here_eV": {"r²SCAN": 0.5, "PBEsol": 0.49, "RPBE": 0.42}, "main_hops": [{"hop": 1, "between_forms": ["C", "E"], "atoms_that_move_A": [["Ni", 1.96], ["Mo", 1.24]], "Ni_at_the_top": {"height_A": 0.79, "neighbours_A": {"Mo": [2.2, 2.29]}, "next_atom_beyond_those_A": 2.52, "Voronoi_volume_A3": 14.6, "Bader_charge_e": -0.6, "moment_muB": 0.0}, "top_over_its_two_ends_eV": {"r²SCAN": [1.21, 0.5]}, "top_over_the_lowest_form_eV": {"r²SCAN": 1.23}}, {"hop": 2, "between_forms": ["F", "A"], "atoms_that_move_A": [["Mo", 2.44], ["Ni", 2.35], ["Mo", 2.05], ["Mo", 1.5], ["Mo", 0.87]], "Ni_at_the_top": {"height_A": 0.11, "neighbours_A": {"Mo": [2.27, 2.33, 2.35, 2.62, 2.62]}, "next_atom_beyond_those_A": 2.96, "Voronoi_volume_A3": 14.5, "Bader_charge_e": -0.71, "moment_muB": 0.0}, "top_over_its_two_ends_eV": {"r²SCAN": [1.4, 2.96]}, "top_over_the_lowest_form_eV": {"r²SCAN": 2.96}}], "lowest_route_along_[1-10]": {"hops_in_a_repeat": 5, "repeat_A": {"[1-10]": 4.46, "[22-1]": 0.0}, "highest_hop": 1, "migration_barrier_eV": {"r²SCAN": 1.23, "PBEsol": 1.24, "RPBE": 1.19}}, "lowest_route_along_[22-1]": {"hops_in_a_repeat": 4, "repeat_A": {"[1-10]": 2.23, "[22-1]": 4.73}, "highest_hop": 2}}], "result": {"in the perfect crystal": {"carried_in_r²SCAN_by": "Ni in place of Mo, with one Mo vacancy", "activation_energy_eV": {"r²SCAN": 4.04, "PBEsol": 3.86, "RPBE": 3.63}}, "along [1-10]": {"carried_in_r²SCAN_by": "Ni as an interstitial, or on a site beside an interstitial Mo atom", "activation_energy_eV": {"r²SCAN": 1.73, "PBEsol": 1.73, "RPBE": 1.61}}, "along [22-1]": {"carried_in_r²SCAN_by": "Ni as an interstitial, or on a site beside an interstitial Mo atom", "activation_energy_eV": {"r²SCAN": 3.47, "PBEsol": 3.45, "RPBE": 3.24}}, "segregation_energy_eV_negative_if_bound": {"r²SCAN": -1.5, "PBEsol": -1.44, "RPBE": -1.27}, "easiest_top_over_the_lowest_state_in_the_perfect_crystal_eV": {"r²SCAN": 0.23, "PBEsol": 0.29, "RPBE": 0.33}, "easiest_direction_less_the_perfect_crystal_eV": {"r²SCAN": -2.31, "PBEsol": -2.13, "RPBE": -2.02}, "agreement": "The methods agree on the sign. In r²SCAN, PBEsol and RPBE the activation energy is lower along the boundary. They span 0.29 eV, or 13% of the largest.", "with_the_segregation_energy_counted": {"about": "That difference plus the segregation energy is the change in the activation energy of the flux of Ni, while it's dilute and in equilibrium with the perfect crystal. A strongly bound one soon fills its sites, and then gains less.", "easiest_direction_less_the_perfect_crystal_eV": {"r²SCAN": -3.81, "PBEsol": -3.58, "RPBE": -3.29}, "agreement": "The methods agree on the sign. In r²SCAN, PBEsol and RPBE that flux has a lower activation energy along the boundary. They span 0.52 eV, or 14% of the largest."}, "log10_rates": {"about": "The common logarithm of (kT/h) exp(−E/kT), per second, with that activation energy as E. The prefactor is assumed, and entropies and correlation are left out, so it may be off by a few powers of ten.", "at_100_C": {"easiest direction": {"r²SCAN": -10.5, "PBEsol": -10.5, "RPBE": -8.9, "spread": 1.6}, "perfect crystal": {"r²SCAN": -41.7, "PBEsol": -39.2, "RPBE": -36.1, "spread": 5.6}}, "at_400_C": {"easiest direction": {"r²SCAN": 0.2, "PBEsol": 0.2, "RPBE": 1.1, "spread": 0.9}, "perfect crystal": {"r²SCAN": -17.1, "PBEsol": -15.8, "RPBE": -14.0, "spread": 3.1}}}}, "structures": {"of": "Ni as an interstitial, or on a site beside an interstitial Mo atom, at the boundary, relaxed in r²SCAN", "cell_A": [[8.9117, 0.0, 0.0], [0.0, 9.4523, 0.0], [0.0, 0.0, 27.2938]], "boundary_at_z_A": 13.65, "symbols": "Mo Mo Mo Mo Mo Mo Mo Mo Mo Mo Mo Mo Mo Mo Mo Mo Mo Mo Mo Mo Mo Mo Mo Mo Mo Mo Mo Mo Mo Mo Mo Mo Mo Mo Mo Mo Mo Mo Mo Mo Mo Mo Mo Mo Mo Mo Mo Mo Mo Mo Mo Mo Mo Mo Mo Mo Mo Mo Mo Mo Mo Mo Mo Mo Mo Mo Mo Mo Mo Mo Mo Mo Mo Mo Mo Mo Mo Mo Mo Mo Mo Mo Mo Mo Mo Mo Mo Mo Mo Mo Mo Mo Mo Mo Mo Mo Mo Mo Mo Mo Mo Mo Mo Mo Mo Mo Mo Mo Mo Mo Mo Mo Mo Mo Mo Mo Mo Mo Mo Mo Mo Mo Mo Mo Mo Mo Mo Mo Mo Mo Mo Mo Mo Mo Mo Mo Mo Mo Mo Mo Mo Mo Mo Mo Ni", "lowest_form_A": [[1.11, 3.7, 0.08], [1.11, 1.07, 0.3], [-1.11, 3.19, 1.47], [3.34, 0.53, 25.36], [-1.11, 3.08, 26.03], [5.57, 3.7, 0.08], [5.57, 1.07, 0.3], [3.34, 3.19, 1.47], [7.8, 0.53, 25.36], [3.34, 3.08, 26.03], [3.34, 8.43, 0.08], [3.34, 5.8, 0.3], [1.11, 7.92, 1.47], [5.57, 5.26, 25.36], [1.11, 7.8, 26.03], [7.8, 8.43, 0.08], [7.8, 5.8, 0.3], [5.57, 7.92, 1.47], [10.03, 5.26, 25.36], [5.57, 7.8, 26.03], [3.34, 0.62, 2.08], [1.12, 2.66, 2.85], [1.12, 0.06, 3.55], [3.34, 2.12, 4.34], [1.11, 4.25, 5.03], [1.12, 1.61, 5.8], [-1.11, 3.72, 6.51], [3.34, 1.08, 7.3], [1.11, 3.19, 8.0], [1.12, 0.56, 8.77], [-1.12, 2.67, 9.46], [3.34, 0.0, 10.24], [1.11, 2.15, 10.99], [-1.19, 4.21, 11.63], [3.41, 1.53, 12.32], [1.16, 1.07, 13.73], [0.28, 3.65, 13.74], [3.4, 1.49, 15.16], [-1.19, 4.15, 15.86], [1.11, 2.09, 16.5], [1.11, 4.68, 17.25], [-1.12, 2.59, 18.04], [1.12, 0.48, 18.7], [1.11, 3.1, 19.48], [3.34, 0.99, 20.2], [-1.11, 3.63, 20.99], [1.12, 1.52, 21.69], [1.11, 4.14, 22.44], [3.34, 2.02, 23.16], [-1.11, 4.68, 23.95], [1.12, 2.56, 24.66], [7.8, 0.62, 2.08], [5.57, 2.66, 2.85], [5.57, 0.06, 3.55], [7.8, 2.12, 4.34], [5.57, 4.25, 5.03], [5.57, 1.61, 5.79], [3.34, 3.72, 6.51], [7.8, 1.08, 7.3], [5.57, 3.19, 7.99], [5.57, 0.56, 8.75], [3.34, 2.67, 9.47], [7.8, 0.01, 10.25], [5.57, 2.13, 10.94], [3.38, 4.21, 11.59], [7.78, 1.58, 12.35], [5.58, 1.0, 13.72], [5.7, 3.62, 13.82], [7.78, 1.52, 15.14], [3.38, 4.15, 15.89], [5.57, 2.06, 16.54], [5.57, 4.68, 17.26], [3.34, 2.59, 18.03], [5.57, 0.47, 18.73], [5.57, 3.1, 19.49], [7.8, 0.99, 20.2], [3.34, 3.64, 20.99], [5.57, 1.52, 21.7], [5.57, 4.14, 22.45], [7.8, 2.02, 23.16], [3.34, 4.68, 23.95], [5.57, 2.56, 24.66], [5.57, 5.35, 2.08], [3.34, 7.38, 2.85], [3.34, 4.78, 3.55], [5.57, 6.85, 4.33], [3.34, 8.97, 5.04], [3.34, 6.34, 5.79], [1.11, 8.45, 6.51], [5.57, 5.81, 7.29], [3.34, 7.92, 8.0], [3.34, 5.3, 8.74], [1.11, 7.4, 9.48], [5.56, 4.76, 10.23], [3.34, 6.87, 10.97], [1.12, 8.9, 11.74], [5.54, 6.37, 12.37], [3.36, 5.76, 13.74], [3.34, 8.37, 13.94], [5.54, 6.3, 15.13], [1.12, 8.83, 15.72], [3.34, 6.79, 16.54], [3.34, 9.38, 17.23], [1.11, 7.33, 18.02], [3.34, 5.21, 18.76], [3.34, 7.83, 19.49], [5.57, 5.72, 20.2], [1.11, 8.36, 20.98], [3.34, 6.25, 21.7], [3.34, 8.87, 22.44], [5.57, 6.75, 23.16], [1.12, 9.41, 23.95], [3.34, 7.28, 24.66], [10.03, 5.35, 2.08], [7.8, 7.38, 2.85], [7.8, 4.78, 3.55], [10.03, 6.85, 4.34], [7.8, 8.97, 5.04], [7.8, 6.34, 5.79], [5.57, 8.45, 6.51], [10.02, 5.8, 7.3], [7.8, 7.92, 8.01], [7.8, 5.29, 8.74], [5.57, 7.41, 9.47], [10.02, 4.75, 10.26], [7.8, 6.88, 10.97], [5.58, 8.88, 11.68], [10.02, 6.35, 12.37], [7.76, 5.82, 13.74], [7.81, 8.43, 13.95], [10.03, 6.27, 15.13], [5.57, 8.82, 15.78], [7.8, 6.8, 16.53], [7.8, 9.39, 17.23], [5.57, 7.33, 18.02], [7.8, 5.21, 18.75], [7.8, 7.83, 19.48], [10.02, 5.72, 20.2], [5.57, 8.36, 20.99], [7.8, 6.25, 21.7], [7.8, 8.87, 22.44], [10.03, 6.75, 23.16], [5.57, 9.41, 23.95], [7.8, 7.28, 24.66], [2.56, 3.36, 13.74]], "top_of_the_easiest_route_A": [[1.11, 3.7, 0.08], [1.11, 1.07, 0.3], [-1.11, 3.19, 1.47], [3.34, 0.53, 25.36], [-1.11, 3.08, 26.03], [5.57, 3.7, 0.08], [5.57, 1.07, 0.3], [3.34, 3.19, 1.47], [7.8, 0.53, 25.36], [3.34, 3.08, 26.03], [3.34, 8.43, 0.08], [3.34, 5.8, 0.3], [1.11, 7.92, 1.47], [5.57, 5.26, 25.36], [1.11, 7.8, 26.03], [7.8, 8.43, 0.08], [7.8, 5.8, 0.3], [5.57, 7.92, 1.47], [10.03, 5.26, 25.36], [5.57, 7.8, 26.03], [3.32, 0.62, 2.08], [1.09, 2.64, 2.85], [1.08, 0.04, 3.55], [3.3, 2.1, 4.33], [1.06, 4.22, 5.03], [1.05, 1.58, 5.8], [-1.18, 3.69, 6.5], [3.26, 1.04, 7.29], [1.02, 3.15, 7.99], [1.02, 0.5, 8.76], [-1.24, 2.63, 9.44], [3.24, -0.04, 10.26], [1.01, 2.06, 10.91], [-1.43, 4.19, 11.55], [3.27, 1.58, 12.39], [1.06, 1.05, 13.73], [1.87, 3.72, 14.41], [3.44, 1.51, 15.16], [1.23, 2.09, 16.55], [1.22, 4.73, 17.25], [-1.01, 2.64, 18.01], [1.19, 0.51, 18.73], [1.19, 3.14, 19.49], [3.41, 1.02, 20.2], [-1.05, 3.66, 20.99], [1.16, 1.54, 21.7], [1.16, 4.16, 22.45], [3.38, 2.04, 23.16], [-1.09, 4.69, 23.95], [1.13, 2.56, 24.66], [7.78, 0.62, 2.08], [5.55, 2.64, 2.85], [5.54, 0.04, 3.55], [7.75, 2.1, 4.33], [5.52, 4.22, 5.03], [5.5, 1.58, 5.79], [3.27, 3.69, 6.5], [7.72, 1.04, 7.29], [5.47, 3.15, 7.99], [5.47, 0.51, 8.76], [3.23, 2.63, 9.47], [7.7, -0.04, 10.25], [5.43, 2.08, 10.95], [3.24, 4.16, 11.71], [7.67, 1.52, 12.32], [5.57, 1.01, 13.76], [5.39, 3.64, 13.56], [7.85, 1.64, 15.08], [3.62, 4.2, 15.95], [5.68, 2.11, 16.52], [5.72, 4.73, 17.27], [3.45, 2.62, 18.06], [5.66, 0.51, 18.74], [5.65, 3.13, 19.5], [7.87, 1.02, 20.19], [3.4, 3.66, 21.0], [5.62, 1.54, 21.7], [5.61, 4.16, 22.45], [7.83, 2.04, 23.16], [3.36, 4.7, 23.95], [5.58, 2.56, 24.66], [5.55, 5.34, 2.08], [3.32, 7.37, 2.85], [3.31, 4.77, 3.55], [5.52, 6.83, 4.33], [3.29, 8.95, 5.03], [3.28, 6.31, 5.8], [1.04, 8.42, 6.51], [5.49, 5.77, 7.29], [3.25, 7.88, 8.01], [3.23, 5.24, 8.76], [1.01, 7.35, 9.48], [5.41, 4.72, 10.23], [3.23, 6.83, 10.98], [1.02, 8.85, 11.75], [5.5, 6.34, 12.39], [3.39, 5.82, 13.76], [3.26, 8.44, 13.46], [5.69, 6.34, 15.13], [1.17, 8.91, 15.75], [3.44, 6.88, 16.52], [3.43, 9.43, 17.25], [1.19, 7.37, 18.01], [3.43, 5.25, 18.76], [3.41, 7.86, 19.48], [5.64, 5.76, 20.2], [1.17, 8.39, 20.99], [3.39, 6.28, 21.7], [3.38, 8.89, 22.44], [5.6, 6.76, 23.16], [1.13, 9.42, 23.95], [3.36, 7.29, 24.66], [10.01, 5.34, 2.08], [7.77, 7.37, 2.85], [7.76, 4.77, 3.54], [9.98, 6.83, 4.34], [7.75, 8.95, 5.03], [7.74, 6.32, 5.79], [5.5, 8.42, 6.51], [9.95, 5.77, 7.3], [7.71, 7.88, 7.99], [7.7, 5.26, 8.72], [5.47, 7.36, 9.47], [9.9, 4.68, 10.25], [7.69, 6.83, 10.95], [5.47, 8.86, 11.71], [9.94, 6.25, 12.37], [7.79, 5.69, 13.73], [7.82, 8.34, 13.65], [10.1, 6.38, 15.11], [5.67, 8.88, 15.79], [7.9, 6.85, 16.5], [7.88, 9.44, 17.2], [5.66, 7.38, 18.02], [7.89, 5.25, 18.74], [7.87, 7.86, 19.47], [10.1, 5.75, 20.2], [5.63, 8.39, 20.99], [7.85, 6.27, 21.7], [7.84, 8.89, 22.44], [10.06, 6.76, 23.16], [5.59, 9.42, 23.95], [7.81, 7.29, 24.66], [-1.0, 4.16, 15.81], [0.33, 3.51, 12.86]]}, "notes_on_the_results": {"doubts": ["For Ni as an interstitial, or on a site beside an interstitial Mo atom, at the boundary: its highest hop along [22-1] moves 5 atoms at once, by 9.2 Å in all, in a cell only 8.9 Å wide, so its barrier may depend on that width."]}, "run_times": ["search for forms and paths on the learned potential PET-MAD, 28 runs (127 to 145 atoms): 1 to 3,895 s each on 8 vCPUs (AMD EPYC, AMD EPYC 9755, Intel Xeon).", "search for forms and paths on the learned potential PET-MAD, 3 runs (129 to 145 atoms): 2 to 8,499 s each on 16 vCPUs (AMD EPYC 9755, Intel Xeon 6975P-C).", "force constants on the learned potential PET-MAD, from which DFT's optimiser starts, 22 runs (143 to 145 atoms): 47 to 221 s each on 8 vCPUs (AMD EPYC 9755).", "r²SCAN relaxations of forms, paths and saddles in the DFT code, 26 runs (143 to 145 atoms): 30 to 461 s each on one H100.", "r²SCAN single point, with a search for lower electronic states, in the DFT code, 28 runs (127 to 145 atoms): 25 to 63 s each on one H100.", "PBEsol stresses of the perfect crystal, for its lattice, in the DFT code (1 atoms): 5 s on 16 vCPUs (AMD EPYC).", "PBEsol single point, with a search for lower electronic states, in the DFT code, 15 runs (127 to 145 atoms): 23 to 31 s each on one H100.", "RPBE stresses of the perfect crystal, for its lattice, in the DFT code (1 atoms): 4 s on 16 vCPUs (AMD EPYC).", "RPBE single point, with a search for lower electronic states, in the DFT code, 15 runs (127 to 145 atoms): 18 to 36 s each on one H100.", "r²SCAN relaxations of forms, paths and saddles in the DFT code, 12 runs (127 to 129 atoms): 460 to 16,765 s each on 16 vCPUs (AMD EPYC, AMD EPYC 9755, Intel Xeon, Intel Xeon 6975P-C, Intel Xeon Platinum 8488C).", "r²SCAN relaxations of forms, paths and saddles in the DFT code, in which at least one calculation stopped for want of memory: 6,796 s on 16 vCPUs (Intel Xeon 6975P-C).", "r²SCAN relaxations of forms, paths and saddles in the DFT code (129 atoms): 4,226 s on 32 vCPUs (AMD EPYC 9755).", "r²SCAN single point, with a search for lower electronic states, in the DFT code (128 atoms): 445 s on 16 vCPUs (Intel Xeon).", "PBEsol single point, with a search for lower electronic states, in the DFT code (128 atoms): 26 s on one H200.", "RPBE single point, with a search for lower electronic states, in the DFT code (128 atoms): 15 s on one H200."]}